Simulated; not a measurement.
{"formula": "CaSiO3", "space_group": "C2/c", "property": "point defect", "of": {"defect": "interstitial Si"}, "method": {"name": "HSE06 supercell at one k-point, with the atoms held where r²SCAN left them after a search in PBEsol, and corrected for its size", "program": "VASP 6.6.1, with our DFT code for the band gap and the permittivities, and pydefect 0.10.1 for the correction", "known_error": "This sort of defect wasn't checked systematically, but donors' levels deeper than 0.1 eV were 0.3 eV from measured ones on average, and anion vacancies' 0.5 eV."}, "notes": ["Charges from +4 to 0 were calculated, in a supercell of 90 atoms whose images lie 10.5 Å apart. There, at one mean-value k-point, away from Γ, VASP relaxed 19 defect structures with PBEsol, and then, with r²SCAN, the best at each charge that the defect held. A relaxation stops, often at its first step in the second functional, once it is predicted to gain under 4 meV more in the first or 8 meV in the second, and that gain is counted. One that runs out of steps may have up to 50 meV left. The size correction (after Kumagai and Oba) uses a static permittivity of 7.6 to 10.4 by axis.", "Only its likeliest places were calculated, so a lower one may have been missed. Only the nearest neighbours are listed, so longer bonds may be left out.", "The remaining notes are on the crystal's structure and ground state.", "A real form can lie above another if it is made at high pressure or temperature. DFT can also misrank two forms, as r²SCAN puts rutile above anatase, and hcp Co above bcc.", "The gap in r²SCAN is typically 20 to 30% too narrow, by our tests."], "caution": "Some of these results are doubtful; see the notes after them.", "structure": {"cell": {"a": 11.806, "b": 6.846, "c": 10.513, "beta": 111.26}, "sites": [["Ca", "4c", 0.25, 0.25, 0], ["Ca", "8f", 0.0869, 0.2407, 0.499], ["Si", "4e", 0, 0.8407, 0.25], ["Si", "8f", 0.1281, 0.4528, 0.2447], ["O", "4e", 0, 0.3581, 0.25], ["O", "8f", 0.0499, 0.0558, 0.8948], ["O", "8f", 0.1116, 0.3061, 0.7477], ["O", "8f", 0.1277, 0.4043, 0.096], ["O", "8f", 0.2293, 0.3989, 0.3876]], "relaxed_in": "r²SCAN", "starting_structure": "a measured one from the Crystallography Open Database"}, "values": {"host_band_gap_eV": 6.54, "stable_charges": [4, 2, 0], "further_charges_may_be_stable": true, "transition_levels": [{"charges": "+4/+2", "above_valence_band_eV": 3.07, "below_conduction_band_eV": 3.47}, {"charges": "+2/0", "above_valence_band_eV": 4.72, "below_conduction_band_eV": 1.82}]}, "ground_state": {"method": "r²SCAN", "program": "our DFT code", "energy_above_hull_meV_per_atom": 17, "magnetic_order": "none"}, "notes_on_the_results": {"notes": ["VASP then ran HSE06 on five of the defect's structures and on the perfect cell, with the atoms held. Those are the states that were stable in r²SCAN or might become so, and the hybrid hasn't tested any other charge. The valence-band top is the perfect cell's highest level, moved by r²SCAN's step from its k-point to the true top, and the gap of 6.5 eV is HSE06's by our DFT code.", "As the Fermi level rises through the gap, the defect's charge goes from +4 to +2, then 0. (+4/+2) lies 3.07 eV above the valence-band top and 3.47 eV below the conduction-band bottom. It takes more than one electron at once (negative U), and there the charge +3 lies 0.76 eV higher. (+2/0) lies 4.72 eV above the valence-band top and 1.82 eV below the conduction-band bottom. It takes more than one electron at once (negative U), and there the charge +1 lies 0.20 eV higher. No negative state was found to be stable in the gap.", "Counting from the valence-band top, the study from r²SCAN's energies, in the same gap, has (+4/+2) at 3.07 eV; (+2/0) at 4.63 eV.", "At a charge of +2, it has 3 O at 1.76 Å, and 4 O atoms have moved 0.6 to 0.7 Å off their sites. At a charge of 0, it has 2 O at 1.83 Å, and one O atom has moved 0.8 Å towards it. At a charge of +4, it has 4 O at 1.63 Å.", "At a charge of +2 at least one starting structure didn't settle, or rearranged the whole cell, and is left out. No run was made at a negative charge, since the search stops where PBEsol shows no level of the defect's own for more electrons, so such a state isn't ruled out.", "HSE06 often makes so wide a gap too narrow, by a few tenths of an eV or, in the widest, by over 2 eV, so levels may lie further from one edge or both than is given, and one just inside the true gap may be missed.", "The remaining notes are on the crystal's structure and ground state.", "The crystal lies 17 meV per atom above another structure of this formula, a measured one (COD 9005777) in space group P-1."]}, "run_times": {"this_property": ["Our DFT code, r²SCAN single point (30 atoms, 24 k-points): 11 s on 4 vCPUs (AMD EPYC).", "Our DFT code, HSE06 single point with band energies (30 atoms, 15 k-points, bands at 1 k-point): 64 s on 16 vCPUs (AMD EPYC).", "Our DFT code, r²SCAN single point with band energies (30 atoms, 63 k-points, bands at 4 k-points): 11 s on 16 vCPUs (AMD EPYC).", "Our DFT code, r²SCAN DFPT Γ-point phonons, permittivity and Born charges with their ground state (30 atoms, 24 k-points, further k-points of its own for the field's response): 6 s on one H100 GPU.", "pydefect, finite-size charge corrections, 22 runs: 2 to 3 s each on 4 vCPUs, summing to 52 s.", "Its runs, timed or not, include those on the perfect crystal, and the semilocal search for the defect's structures."]}}